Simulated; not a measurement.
{"formula": "CaMg2Au2", "space_group": "I4/mmm", "property": "Mössbauer parameters", "of": {"nucleus": "197Au"}, "method": {"name": "r²SCAN", "program": "dft", "known_error": "Those of linear gold(I) were 11 to 38% too small, and those of square-planar gold(III) up to 1.9 mm/s off, most of all where the measured one is near zero."}, "notes": ["Spin–orbit coupling is left out, which can move the gradients at and beside Au. In our tests it moved some heavy elements' by next to nothing, and Bi's in Bi₂Se₃ by over half.", "The line was fitted to shifts from −1.47 to +2.45 mm/s, so one outside that range may be further off."], "values": {"sites": {"Au": {"isomer_shift_mm_per_s": null, "quadrupole_splitting_mm_per_s": -2.12, "Vzz_1e21_V_per_m2": -19.9, "asymmetry": 0, "Vzz_axis": "along c (towards a neighbouring Au)"}}}, "structure": {"cell": {"a": 4.245, "c": 12.343}, "sites": [["Ca", "2a", 0, 0, 0], ["Mg", "4d", 0, 0.5, 0.25], ["Au", "4e", 0, 0, 0.3891]], "relaxed_in": "r²SCAN", "starting_structure": "a calculated one from the Open Quantum Materials Database"}, "ground_state": {"method": "r²SCAN", "program": "dft", "energy_above_hull_meV_per_atom": 13, "magnetic_order": "none"}, "notes_on_the_results": {"notes": ["The parameters are for atoms at rest. Velocities are for the γ ray of 77.3 keV. The splitting has the sign of eQVzz, for the ground level's tabulated quadrupole moment Q of +547 mb (Stone, IAEA, INDC(NDS)-0833, 2021).", "At Au the isomer shift comes out as +5.99 mm/s.", "By Löwdin's projections in the DFT code, Au's d orbitals hold 9.79 electrons, and dxy + dx²−y² − (dxz + dyz)/2 − dz² is +0.02, with z along the axis of Vzz. These counts move charge from anions to cations, so they compare only between sites with like neighbours, and to about 0.03 electron. A positive imbalance makes Vzz more positive, but uneven p orbitals, which aren't counted, often outweigh it.", "The isomer shift is against a source in Pt, from the density at the nucleus by a straight line that is fitted to the measured shifts of 12 sites. It misses those by nearly a fifth of their range, so the shift isn't given as a value."]}, "run_times": {"this_property": ["r²SCAN single point with electric field gradients (5 atoms, 4,000 k-points): 66 s on 4 vCPUs (Intel Xeon).", "r²SCAN single point with electric field gradients on a coarser k-mesh as a check (5 atoms, 1,728 k-points): 35 s on 4 vCPUs (Intel Xeon).", "r²SCAN single point (5 atoms, 800 k-points): 13 s on 4 vCPUs (AMD EPYC).", "Together these used 7.6 vCPU-minutes."]}}